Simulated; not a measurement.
{"series": "Adatoms on monolayer WSe₂", "what_changes": "what is put in", "about": "These values are gathered from the members' own records, and the series may have further members that aren't given here. A pair of members is compared in the methods that have both. The methods disagree on it if two put it in opposite orders, each by more than any stated margin, and it's otherwise too close to tell if one is within that margin. Signs are counted likewise. A percentage is null where the mean size is within the margin. Agreement between methods doesn't show that they're right.", "quantities": [{"quantity": "the neutral defect's formation energy, with every element from its own phase, in eV", "methods_and_checks": ["Plane-wave DFT, of single defects or pairs in free-standing monolayers, in cells of 72 to 252 sites at Γ, with no spin–orbit coupling. Each charge's lowest shape and spin was searched for, and charged cells are corrected to a lone defect. HSE06, r²SCAN+rVV10 and rev-vdW-DF2 are relaxed on their own lattices. The screened hybrid, whose exact exchange follows the sheet's screening, is a single point on HSE06's structure. X_Y is X on a site of Y, v a vacancy, ad an adatom and i an interstitial. The levels missed their lab check, by about 15% of the gap against 12 that were measured on substrates, and ordered those no better than chance. HSE06's type of doping was right in 24 of 26 cases. No formation energy was checked against a measurement."], "members": [{"member": "H_ad", "note": "At the charge 0 the same atoms were 0.6 eV lower as another defect, in HSE06, which isn't counted.", "HSE06": 2.03, "r²SCAN+rVV10": 1.97, "rev-vdW-DF2": 1.95}, {"member": "Li_ad", "note": "The defect overlaps its images, so this value depends on the cell's size. In r²SCAN+rVV10 it moves by +0.17 eV from Γ to the zone's boundary. In r²SCAN+rVV10, rev-vdW-DF2 and r²SCAN+rVV10 in the large cell a carrier spreads over the cell, unlike in HSE06.", "HSE06": 0.5, "r²SCAN+rVV10": 0.32, "rev-vdW-DF2": 0.36}, {"member": "Be_ad", "HSE06": 2.96, "r²SCAN+rVV10": 2.97, "rev-vdW-DF2": 2.85}, {"member": "B_ad", "note": "At the charge 0, r²SCAN+rVV10 has another shape or spin than HSE06, and rev-vdW-DF2 starts from that. At the charge 0 the same atoms were 1.4 eV lower as another defect, in HSE06, which isn't counted.", "HSE06": 4.25, "r²SCAN+rVV10": 4.17, "rev-vdW-DF2": 4.05}, {"member": "C_ad", "note": "At the charge 0 the same atoms were 2.9 eV lower as another defect, in HSE06, which isn't counted.", "HSE06": 6.17, "r²SCAN+rVV10": 6.14, "rev-vdW-DF2": 5.96}, {"member": "O_ad", "note": "At the charge 0 the same atoms were 0.5 eV lower as another defect, in HSE06, which isn't counted.", "HSE06": 0.67, "r²SCAN+rVV10": 0.44, "rev-vdW-DF2": 0.37}, {"member": "F_ad", "HSE06": -0.4, "r²SCAN+rVV10": -0.67}, {"member": "Na_ad", "note": "The defect overlaps its images, so this value depends on the cell's size. In r²SCAN+rVV10 it moves by +0.14 eV from Γ to the zone's boundary. In r²SCAN+rVV10 and r²SCAN+rVV10 in the large cell a carrier spreads over the cell, unlike in HSE06.", "HSE06": 0.51, "r²SCAN+rVV10": 0.24, "rev-vdW-DF2": 0.26}, {"member": "Mg_ad", "note": "At the charge 0, r²SCAN+rVV10 has another shape or spin than HSE06, and rev-vdW-DF2 starts from that.", "HSE06": 1.44, "r²SCAN+rVV10": 1.55, "rev-vdW-DF2": 1.11}, {"member": "Al_ad", "HSE06": 2.71, "r²SCAN+rVV10": 2.72, "rev-vdW-DF2": 2.25}, {"member": "Si_ad", "HSE06": 3.68, "r²SCAN+rVV10": 3.61, "rev-vdW-DF2": 3.43}, {"member": "P_ad", "note": "At the charge 0 the same atoms were 2.1 eV lower as another defect, in HSE06, which isn't counted.", "HSE06": 3.26, "r²SCAN+rVV10": 3.18, "rev-vdW-DF2": 3.12}, {"member": "S_ad", "note": "At the charge 0 the same atoms were 0.7 eV lower as another defect, in HSE06, which isn't counted.", "HSE06": 1.49, "r²SCAN+rVV10": 1.44, "rev-vdW-DF2": 1.41}, {"member": "Cl_ad", "HSE06": 0.62, "r²SCAN+rVV10": 0.33, "rev-vdW-DF2": 0.27}, {"member": "K_ad", "note": "A carrier spreads over the cell, so this value depends on the cell's size. In r²SCAN+rVV10 it moves by +0.23 eV from Γ to the zone's boundary.", "HSE06": -0.06, "r²SCAN+rVV10": -0.42, "rev-vdW-DF2": -0.25}, {"member": "Ca_ad", "HSE06": 1.39, "r²SCAN+rVV10": 1.16, "rev-vdW-DF2": 0.97}, {"member": "Sc_ad", "note": "At the charge 0 the same atoms were 1.0 eV lower as another defect, in HSE06, which isn't counted.", "HSE06": 2.78, "r²SCAN+rVV10": 2.57, "rev-vdW-DF2": 2.59}, {"member": "Ti_ad", "note": "At the charge 0 the same atoms were 0.9 eV lower as another defect, in HSE06, which isn't counted.", "HSE06": 3.16, "r²SCAN+rVV10": 3.32, "rev-vdW-DF2": 3.59}, {"member": "V_ad", "note": "Its reservoir is a metal that HSE06 suits poorly. At the charge 0 the same atoms were 0.1 eV lower as another defect, in HSE06, which isn't counted.", "HSE06": 2.73, "r²SCAN+rVV10": 3.36, "rev-vdW-DF2": 3.78}, {"member": "Cr_ad", "note": "Its reservoir is a metal that HSE06 suits poorly.", "HSE06": 2.4, "r²SCAN+rVV10": 2.86, "rev-vdW-DF2": 3.44}, {"member": "Mn_ad", "note": "Its reservoir is a metal that HSE06 suits poorly. At the charge 0, r²SCAN+rVV10 has another shape or spin than HSE06, and rev-vdW-DF2 starts from that.", "HSE06": 2.15, "r²SCAN+rVV10": 2.79, "rev-vdW-DF2": 3.54}, {"member": "Fe_ad", "note": "Its reservoir is a metal that HSE06 suits poorly. At the charge 0, r²SCAN+rVV10 has another shape or spin than HSE06, and rev-vdW-DF2 starts from that.", "HSE06": 3.0, "r²SCAN+rVV10": 3.59, "rev-vdW-DF2": 3.48}, {"member": "Co_ad", "note": "Its reservoir is a metal that HSE06 suits poorly. At the charge 0, r²SCAN+rVV10 has another shape or spin than HSE06, and rev-vdW-DF2 starts from that.", "HSE06": 2.62, "r²SCAN+rVV10": 3.18, "rev-vdW-DF2": 3.09}, {"member": "Ni_ad", "note": "Its reservoir is a metal that HSE06 suits poorly.", "HSE06": 2.02, "r²SCAN+rVV10": 2.25, "rev-vdW-DF2": 2.08}, {"member": "Cu_ad", "HSE06": 2.51, "r²SCAN+rVV10": 2.81, "rev-vdW-DF2": 2.58}, {"member": "Zn_ad", "note": "At the charge 0, r²SCAN+rVV10 has another shape or spin than HSE06, and rev-vdW-DF2 starts from that.", "HSE06": 1.15, "r²SCAN+rVV10": 1.5}, {"member": "Ga_ad", "HSE06": 2.04, "r²SCAN+rVV10": 2.09, "rev-vdW-DF2": 1.67}, {"member": "Ge_ad", "HSE06": 2.98, "r²SCAN+rVV10": 2.96, "rev-vdW-DF2": 2.74}, {"member": "As_ad", "note": "At the charge 0, r²SCAN+rVV10 has another shape or spin than HSE06, and rev-vdW-DF2 starts from that. At the charge 0 the same atoms were 0.8 eV lower as another defect, in HSE06, which isn't counted.", "HSE06": 2.7, "r²SCAN+rVV10": 2.86, "rev-vdW-DF2": 2.92}, {"member": "Se_ad", "HSE06": 1.43, "r²SCAN+rVV10": 1.44, "rev-vdW-DF2": 1.43}, {"member": "Br_ad", "HSE06": 0.66, "r²SCAN+rVV10": 0.65, "rev-vdW-DF2": 0.62}, {"member": "Rb_ad", "note": "A carrier spreads over the cell, so this value depends on the cell's size. In r²SCAN+rVV10 it moves by +0.24 eV from Γ to the zone's boundary.", "HSE06": -0.2, "r²SCAN+rVV10": -0.57, "rev-vdW-DF2": -0.37}, {"member": "Nb_ad", "note": "At the charge 0 the same atoms were 2.0 eV lower as another defect, in HSE06, which isn't counted.", "HSE06": 4.95, "r²SCAN+rVV10": 5.05, "rev-vdW-DF2": 5.33}, {"member": "Mo_ad", "note": "At the charge 0 the same atoms were 1.2 eV lower as another defect, in HSE06, which isn't counted.", "HSE06": 4.93, "r²SCAN+rVV10": 5.26, "rev-vdW-DF2": 5.9}, {"member": "Ru_ad", "note": "Its reservoir is a metal that HSE06 suits poorly. At the charge 0 the same atoms were 0.2 eV lower as another defect, in r²SCAN+rVV10, which isn't counted.", "HSE06": 3.9, "r²SCAN+rVV10": 4.49, "rev-vdW-DF2": 4.63}, {"member": "Pd_ad", "note": "Its reservoir is a metal that HSE06 suits poorly.", "HSE06": 1.6, "r²SCAN+rVV10": 2.17, "rev-vdW-DF2": 2.05}, {"member": "Ag_ad", "HSE06": 2.12, "r²SCAN+rVV10": 2.45, "rev-vdW-DF2": 2.17}, {"member": "Cd_ad", "note": "At the charge 0, r²SCAN+rVV10 has another shape or spin than HSE06, and rev-vdW-DF2 starts from that.", "HSE06": 0.84, "r²SCAN+rVV10": 1.1, "rev-vdW-DF2": 0.67}, {"member": "In_ad", "HSE06": 1.76, "r²SCAN+rVV10": 1.72, "rev-vdW-DF2": 1.46}, {"member": "Sn_ad", "HSE06": 2.55, "r²SCAN+rVV10": 2.48, "rev-vdW-DF2": 2.31}, {"member": "Sb_ad", "note": "At the charge 0, r²SCAN+rVV10 has another shape or spin than HSE06, and rev-vdW-DF2 starts from that.", "HSE06": 2.46, "r²SCAN+rVV10": 2.54, "rev-vdW-DF2": 2.62}, {"member": "Te_ad", "HSE06": 1.61, "r²SCAN+rVV10": 1.63, "rev-vdW-DF2": 1.6}, {"member": "I_ad", "HSE06": 0.79, "r²SCAN+rVV10": 0.8, "rev-vdW-DF2": 0.79}, {"member": "Cs_ad", "note": "A carrier spreads over the cell, so this value depends on the cell's size. In r²SCAN+rVV10 it moves by +0.25 eV from Γ to the zone's boundary.", "HSE06": -0.43, "r²SCAN+rVV10": -0.82, "rev-vdW-DF2": -0.58}, {"member": "Ba_ad", "HSE06": 0.89, "r²SCAN+rVV10": 0.56, "rev-vdW-DF2": 0.66}, {"member": "La_ad", "note": "At the charge 0 the same atoms were 0.3 eV lower as another defect, in HSE06, which isn't counted.", "HSE06": 2.31, "r²SCAN+rVV10": 2.13, "rev-vdW-DF2": 2.24}, {"member": "Lu_ad", "HSE06": 2.89, "r²SCAN+rVV10": 2.96, "rev-vdW-DF2": 2.61}, {"member": "Hf_ad", "note": "At the charge 0, r²SCAN+rVV10 has another shape or spin than HSE06, and rev-vdW-DF2 starts from that. At the charge 0 the same atoms were 2.5 eV lower as another defect, in HSE06, which isn't counted.", "HSE06": 4.96, "r²SCAN+rVV10": 4.9, "rev-vdW-DF2": 4.85}, {"member": "Ta_ad", "note": "At the charge 0 the same atoms were 2.4 eV lower as another defect, in HSE06, which isn't counted.", "HSE06": 5.66, "r²SCAN+rVV10": 5.62, "rev-vdW-DF2": 5.4}, {"member": "W_ad", "note": "At the charge 0 the same atoms were 2.4 eV lower as another defect, in HSE06, which isn't counted.", "HSE06": 6.54, "r²SCAN+rVV10": 6.44, "rev-vdW-DF2": 6.09}, {"member": "Re_ad", "note": "Its reservoir is a metal that HSE06 suits poorly. At the charge 0 the same atoms were 1.5 eV lower as another defect, in HSE06, which isn't counted.", "HSE06": 6.09, "r²SCAN+rVV10": 6.1, "rev-vdW-DF2": 5.85}, {"member": "Os_ad", "note": "Its reservoir is a metal that HSE06 suits poorly. At the charge 0 the same atoms were 1.2 eV lower as another defect, in HSE06, which isn't counted.", "HSE06": 6.12, "r²SCAN+rVV10": 6.44, "rev-vdW-DF2": 6.34}, {"member": "Ir_ad", "note": "Its reservoir is a metal that HSE06 suits poorly. At the charge 0 the same atoms were 0.6 eV lower as another defect, in HSE06, which isn't counted.", "HSE06": 4.59, "r²SCAN+rVV10": 5.02, "rev-vdW-DF2": 4.85}, {"member": "Pt_ad", "note": "Its reservoir is a metal that HSE06 suits poorly.", "HSE06": 2.92, "r²SCAN+rVV10": 3.42, "rev-vdW-DF2": 3.21}, {"member": "Au_ad", "HSE06": 2.5, "r²SCAN+rVV10": 2.87, "rev-vdW-DF2": 2.5}, {"member": "Tl_ad", "HSE06": 1.4, "r²SCAN+rVV10": 1.4, "rev-vdW-DF2": 1.22}, {"member": "Pb_ad", "HSE06": 2.22, "r²SCAN+rVV10": 2.18, "rev-vdW-DF2": 2.2}, {"member": "Bi_ad", "HSE06": 2.24, "r²SCAN+rVV10": 2.26, "rev-vdW-DF2": 2.45}]}, {"quantity": "the (+1/0) level, in eV above the middle of each method's own gap", "methods_and_checks": ["Plane-wave DFT, of single defects or pairs in free-standing monolayers, in cells of 72 to 252 sites at Γ, with no spin–orbit coupling. Each charge's lowest shape and spin was searched for, and charged cells are corrected to a lone defect. HSE06, r²SCAN+rVV10 and rev-vdW-DF2 are relaxed on their own lattices. The screened hybrid, whose exact exchange follows the sheet's screening, is a single point on HSE06's structure. X_Y is X on a site of Y, v a vacancy, ad an adatom and i an interstitial. The levels missed their lab check, by about 15% of the gap against 12 that were measured on substrates, and ordered those no better than chance. HSE06's type of doping was right in 24 of 26 cases. No formation energy was checked against a measurement."], "members": [{"member": "H_ad", "note": "HSE06's gap is 2.08 eV. At the charge +1 the same atoms were 1.0 eV lower as another defect, in r²SCAN+rVV10's rough search, which isn't counted. At the charge 0 the same atoms were 0.6 eV lower as another defect, in HSE06, which isn't counted.", "screened hybrid": -0.14, "r²SCAN+rVV10": -0.13, "rev-vdW-DF2": -0.13}, {"member": "Li_ad", "note": "HSE06's gap is 2.08 eV. The defect overlaps its images, so this value depends on the cell's size. In r²SCAN+rVV10 it moves by +0.17 eV from Γ to the zone's boundary. In r²SCAN+rVV10, rev-vdW-DF2, r²SCAN+rVV10 with spin–orbit coupling and r²SCAN+rVV10 in the large cell a carrier spreads over the cell, unlike in HSE06.", "HSE06": 0.55, "screened hybrid": 0.55, "rev-vdW-DF2": 0.38}, {"member": "Be_ad", "note": "HSE06's gap is 2.08 eV.", "HSE06": 0.05, "screened hybrid": 0.14, "r²SCAN+rVV10": 0.17, "rev-vdW-DF2": 0.06}, {"member": "B_ad", "note": "HSE06's gap is 2.08 eV. At the charge 0, r²SCAN+rVV10 has another shape or spin than HSE06, and rev-vdW-DF2 starts from that. At the charge +1 the same atoms were 0.4 eV lower as another defect, in r²SCAN+rVV10, which isn't counted. At the charge 0 the same atoms were 1.4 eV lower as another defect, in HSE06, which isn't counted.", "HSE06": -0.04, "screened hybrid": 0.0, "rev-vdW-DF2": -0.04}, {"member": "C_ad", "note": "HSE06's gap is 2.08 eV. At the charge +1 the same atoms were 0.3 eV lower as another defect, in r²SCAN+rVV10, which isn't counted. At the charge 0 the same atoms were 2.9 eV lower as another defect, in HSE06, which isn't counted.", "HSE06": -0.24, "screened hybrid": -0.24, "r²SCAN+rVV10": -0.22, "rev-vdW-DF2": -0.18}, {"member": "O_ad", "note": "No such level was found in or near the gap."}, {"member": "F_ad", "note": "HSE06's gap is 2.08 eV.", "HSE06": -0.86, "screened hybrid": -0.91, "r²SCAN+rVV10": -0.89, "rev-vdW-DF2": -0.96}, {"member": "Na_ad", "note": "HSE06's gap is 2.08 eV. The defect overlaps its images, so this value depends on the cell's size. In r²SCAN+rVV10 it moves by +0.14 eV from Γ to the zone's boundary. In r²SCAN+rVV10, r²SCAN+rVV10 with spin–orbit coupling and r²SCAN+rVV10 in the large cell a carrier spreads over the cell, unlike in HSE06.", "HSE06": 0.57, "screened hybrid": 0.56, "r²SCAN+rVV10": 0.47}, {"member": "Mg_ad", "note": "HSE06's gap is 2.08 eV. At the charge 0, r²SCAN+rVV10 has another shape or spin than HSE06, and rev-vdW-DF2 starts from that.", "HSE06": -0.33, "r²SCAN+rVV10": -0.1, "rev-vdW-DF2": -0.5}, {"member": "Al_ad", "note": "HSE06's gap is 2.08 eV.", "HSE06": 0.52, "screened hybrid": 0.47, "r²SCAN+rVV10": 0.42, "rev-vdW-DF2": 0.29}, {"member": "Si_ad", "note": "HSE06's gap is 2.08 eV.", "HSE06": -0.35, "screened hybrid": -0.4, "r²SCAN+rVV10": -0.39, "rev-vdW-DF2": -0.34}, {"member": "P_ad", "note": "HSE06's gap is 2.08 eV. At the charge 0 the same atoms were 2.1 eV lower as another defect, in HSE06, which isn't counted.", "HSE06": -0.82, "screened hybrid": -0.81, "r²SCAN+rVV10": -0.8, "rev-vdW-DF2": -0.83}, {"member": "S_ad", "note": "No such level was found in or near the gap."}, {"member": "Cl_ad", "note": "HSE06's gap is 2.08 eV.", "HSE06": -1.14, "screened hybrid": -1.17, "r²SCAN+rVV10": -1.11, "rev-vdW-DF2": -1.15}, {"member": "K_ad", "note": "HSE06's gap is 2.08 eV. A carrier spreads over the cell, so this is a shallow, band-like level whose depth is mostly set by the cell's size, above all in the screened hybrid. In r²SCAN+rVV10 it moves by +0.23 eV from Γ to the zone's boundary.", "HSE06": 0.62, "screened hybrid": 0.6, "r²SCAN+rVV10": 0.5, "rev-vdW-DF2": 0.43}, {"member": "Ca_ad", "note": "HSE06's gap is 2.08 eV.", "HSE06": 0.44, "screened hybrid": 0.54, "r²SCAN+rVV10": 0.4, "rev-vdW-DF2": 0.18}, {"member": "Sc_ad", "note": "HSE06's gap is 2.08 eV. At the charge 0 the same atoms were 1.0 eV lower as another defect, in HSE06, which isn't counted.", "HSE06": 0.28, "screened hybrid": 0.24, "r²SCAN+rVV10": 0.17, "rev-vdW-DF2": -0.01}, {"member": "Ti_ad", "note": "HSE06's gap is 2.08 eV. At the charge 0 the same atoms were 0.9 eV lower as another defect, in HSE06, which isn't counted.", "HSE06": 0.33, "screened hybrid": 0.21, "r²SCAN+rVV10": 0.15, "rev-vdW-DF2": -0.06}, {"member": "V_ad", "note": "HSE06's gap is 2.08 eV. At the charge 0 the same atoms were 0.1 eV lower as another defect, in HSE06, which isn't counted.", "HSE06": 0.21, "r²SCAN+rVV10": -0.1, "rev-vdW-DF2": -0.33}, {"member": "Cr_ad", "note": "HSE06's gap is 2.08 eV.", "HSE06": 0.08, "r²SCAN+rVV10": -0.06, "rev-vdW-DF2": -0.13}, {"member": "Mn_ad", "note": "HSE06's gap is 2.08 eV. At the charge 0, r²SCAN+rVV10 has another shape or spin than HSE06, and rev-vdW-DF2 starts from that.", "HSE06": 0.14, "screened hybrid": 0.41, "rev-vdW-DF2": -0.02}, {"member": "Fe_ad", "note": "HSE06's gap is 2.08 eV. At the charge 0, r²SCAN+rVV10 has another shape or spin than HSE06, and rev-vdW-DF2 starts from that.", "HSE06": 0.13, "screened hybrid": 0.02, "r²SCAN+rVV10": -0.09, "rev-vdW-DF2": -0.44}, {"member": "Co_ad", "note": "HSE06's gap is 2.08 eV. At the charge 0, r²SCAN+rVV10 has another shape or spin than HSE06, and rev-vdW-DF2 starts from that.", "HSE06": 0.18, "screened hybrid": 0.11, "r²SCAN+rVV10": -0.1, "rev-vdW-DF2": -0.6}, {"member": "Ni_ad", "note": "HSE06's gap is 2.08 eV.", "HSE06": -0.38, "screened hybrid": -0.83, "r²SCAN+rVV10": -0.98, "rev-vdW-DF2": -1.08}, {"member": "Cu_ad", "note": "HSE06's gap is 2.08 eV.", "HSE06": 0.15, "screened hybrid": 0.11, "r²SCAN+rVV10": 0.06, "rev-vdW-DF2": -0.11}, {"member": "Zn_ad", "note": "HSE06's gap is 2.08 eV. At the charge 0, r²SCAN+rVV10 has another shape or spin than HSE06, and rev-vdW-DF2 starts from that. At the charge +1 the carrier is lower when spread over the cell in HSE06, where a higher state that holds it is counted.", "HSE06": -1.4, "screened hybrid": -1.24, "r²SCAN+rVV10": -1.15}, {"member": "Ga_ad", "note": "HSE06's gap is 2.08 eV.", "HSE06": 0.49, "screened hybrid": 0.44, "r²SCAN+rVV10": 0.41, "rev-vdW-DF2": 0.27}, {"member": "Ge_ad", "note": "HSE06's gap is 2.08 eV.", "HSE06": -0.4, "r²SCAN+rVV10": -0.42, "rev-vdW-DF2": -0.4}, {"member": "As_ad", "note": "HSE06's gap is 2.08 eV. At the charge 0, r²SCAN+rVV10 has another shape or spin than HSE06, and rev-vdW-DF2 starts from that. At the charge 0 the same atoms were 0.8 eV lower as another defect, in HSE06, which isn't counted.", "HSE06": -0.9, "screened hybrid": -0.82, "r²SCAN+rVV10": -0.73, "rev-vdW-DF2": -0.67}, {"member": "Se_ad", "note": "No such level was found in or near the gap."}, {"member": "Br_ad", "note": "HSE06's gap is 2.08 eV.", "HSE06": -1.25, "screened hybrid": -1.25, "r²SCAN+rVV10": -1.18, "rev-vdW-DF2": -1.18}, {"member": "Rb_ad", "note": "HSE06's gap is 2.08 eV. A carrier spreads over the cell, so this is a shallow, band-like level whose depth is mostly set by the cell's size, above all in the screened hybrid. In r²SCAN+rVV10 it moves by +0.24 eV from Γ to the zone's boundary.", "HSE06": 0.62, "screened hybrid": 0.6, "r²SCAN+rVV10": 0.5, "rev-vdW-DF2": 0.44}, {"member": "Nb_ad", "note": "HSE06's gap is 2.08 eV. At the charge +1 the same atoms were 1.2 eV lower as another defect, in r²SCAN+rVV10's rough search, which isn't counted. At the charge 0 the same atoms were 2.0 eV lower as another defect, in HSE06, which isn't counted.", "HSE06": -0.06, "screened hybrid": -0.14, "r²SCAN+rVV10": -0.2, "rev-vdW-DF2": -0.33}, {"member": "Mo_ad", "note": "HSE06's gap is 2.08 eV. At the charge 0 the same atoms were 1.2 eV lower as another defect, in HSE06, which isn't counted.", "HSE06": -0.07, "screened hybrid": -0.18, "r²SCAN+rVV10": -0.19}, {"member": "Ru_ad", "note": "HSE06's gap is 2.08 eV. At the charge 0 the same atoms were 0.2 eV lower as another defect, in r²SCAN+rVV10, which isn't counted.", "HSE06": -0.34, "r²SCAN+rVV10": -0.54, "rev-vdW-DF2": -0.73}, {"member": "Pd_ad", "note": "HSE06's gap is 2.08 eV.", "HSE06": -1.33, "screened hybrid": -1.32}, {"member": "Ag_ad", "note": "HSE06's gap is 2.08 eV.", "HSE06": -0.26, "screened hybrid": -0.27, "r²SCAN+rVV10": -0.28, "rev-vdW-DF2": -0.47}, {"member": "Cd_ad", "note": "HSE06's gap is 2.08 eV. At the charge 0, r²SCAN+rVV10 has another shape or spin than HSE06, and rev-vdW-DF2 starts from that. At the charge +1 the carrier is lower when spread over the cell in HSE06, where a higher state that holds it is counted.", "HSE06": -1.43, "screened hybrid": -1.29, "r²SCAN+rVV10": -1.2}, {"member": "In_ad", "note": "HSE06's gap is 2.08 eV.", "HSE06": 0.46, "screened hybrid": 0.42, "r²SCAN+rVV10": 0.39, "rev-vdW-DF2": 0.24}, {"member": "Sn_ad", "note": "HSE06's gap is 2.08 eV.", "HSE06": -0.33, "screened hybrid": -0.36, "r²SCAN+rVV10": -0.34, "rev-vdW-DF2": -0.35}, {"member": "Sb_ad", "note": "HSE06's gap is 2.08 eV. At the charge 0, r²SCAN+rVV10 has another shape or spin than HSE06, and rev-vdW-DF2 starts from that.", "HSE06": -0.88, "screened hybrid": -0.83, "r²SCAN+rVV10": -0.75, "rev-vdW-DF2": -0.71}, {"member": "Te_ad", "note": "HSE06's gap is 2.08 eV. The defect overlaps its images, so this value depends on the cell's size. In r²SCAN+rVV10 it moves by -0.14 eV from Γ to the zone's boundary.", "HSE06": -1.3, "screened hybrid": -1.24, "r²SCAN+rVV10": -1.13}, {"member": "I_ad", "note": "HSE06's gap is 2.08 eV.", "HSE06": -1.31, "screened hybrid": -1.31, "r²SCAN+rVV10": -1.22, "rev-vdW-DF2": -1.19}, {"member": "Cs_ad", "note": "HSE06's gap is 2.08 eV. A carrier spreads over the cell, so this is a shallow, band-like level whose depth is mostly set by the cell's size, above all in the screened hybrid. In r²SCAN+rVV10 it moves by +0.25 eV from Γ to the zone's boundary.", "HSE06": 0.62, "screened hybrid": 0.6, "r²SCAN+rVV10": 0.5}, {"member": "Ba_ad", "note": "HSE06's gap is 2.08 eV.", "HSE06": 0.44, "screened hybrid": 0.42, "r²SCAN+rVV10": 0.36, "rev-vdW-DF2": 0.24}, {"member": "La_ad", "note": "HSE06's gap is 2.08 eV. At the charge 0 the same atoms were 0.3 eV lower as another defect, in HSE06, which isn't counted.", "HSE06": 0.49, "screened hybrid": 0.47, "r²SCAN+rVV10": 0.38, "rev-vdW-DF2": 0.18}, {"member": "Lu_ad", "note": "HSE06's gap is 2.08 eV.", "HSE06": 0.39, "screened hybrid": 0.28, "r²SCAN+rVV10": 0.24, "rev-vdW-DF2": 0.16}, {"member": "Hf_ad", "note": "HSE06's gap is 2.08 eV. At the charge 0, r²SCAN+rVV10 has another shape or spin than HSE06, and rev-vdW-DF2 starts from that. At the charge 0 the same atoms were 2.5 eV lower as another defect, in HSE06, which isn't counted.", "HSE06": 0.22, "screened hybrid": 0.28, "r²SCAN+rVV10": 0.2, "rev-vdW-DF2": 0.05}, {"member": "Ta_ad", "note": "HSE06's gap is 2.08 eV. At the charge +1 the same atoms were 1.8 eV lower as another defect, in r²SCAN+rVV10's rough search, which isn't counted. At the charge 0 the same atoms were 2.4 eV lower as another defect, in HSE06, which isn't counted.", "screened hybrid": -0.1, "r²SCAN+rVV10": -0.11}, {"member": "W_ad", "note": "HSE06's gap is 2.08 eV. At the charge +1 the same atoms were 1.9 eV lower as another defect, in HSE06, which isn't counted. At the charge 0 the same atoms were 2.4 eV lower as another defect, in HSE06, which isn't counted.", "HSE06": -0.5, "screened hybrid": -0.47, "r²SCAN+rVV10": -0.48, "rev-vdW-DF2": -0.52}, {"member": "Re_ad", "note": "HSE06's gap is 2.08 eV. At the charge +1 the same atoms were 1.7 eV lower as another defect, in r²SCAN+rVV10's rough search, which isn't counted. At the charge 0 the same atoms were 1.5 eV lower as another defect, in HSE06, which isn't counted.", "HSE06": -0.59, "screened hybrid": -0.57, "r²SCAN+rVV10": -0.56, "rev-vdW-DF2": -0.55}, {"member": "Os_ad", "note": "HSE06's gap is 2.08 eV. At the charge 0 the same atoms were 1.2 eV lower as another defect, in HSE06, which isn't counted."}, {"member": "Ir_ad", "note": "HSE06's gap is 2.08 eV. At the charge 0 the same atoms were 0.6 eV lower as another defect, in HSE06, which isn't counted.", "HSE06": -0.77, "screened hybrid": -0.77, "r²SCAN+rVV10": -0.78, "rev-vdW-DF2": -0.87}, {"member": "Pt_ad", "note": "HSE06's gap is 2.08 eV. At the charge +1, r²SCAN+rVV10 has another shape or spin than HSE06, and rev-vdW-DF2 starts from that. At the charge +1 the carrier is lower when spread over the cell in r²SCAN+rVV10, where a higher state that holds it is counted.", "HSE06": -1.3, "screened hybrid": -1.24, "r²SCAN+rVV10": -1.54, "rev-vdW-DF2": -1.5}, {"member": "Au_ad", "note": "HSE06's gap is 2.08 eV.", "HSE06": -0.87, "screened hybrid": -0.91, "r²SCAN+rVV10": -0.86, "rev-vdW-DF2": -0.9}, {"member": "Tl_ad", "note": "HSE06's gap is 2.08 eV.", "HSE06": 0.47, "r²SCAN+rVV10": 0.41, "rev-vdW-DF2": 0.25}, {"member": "Pb_ad", "note": "HSE06's gap is 2.08 eV.", "HSE06": -0.28, "screened hybrid": -0.32, "r²SCAN+rVV10": -0.29, "rev-vdW-DF2": -0.32}, {"member": "Bi_ad", "note": "HSE06's gap is 2.08 eV.", "HSE06": -0.86, "screened hybrid": -0.87, "r²SCAN+rVV10": -0.79, "rev-vdW-DF2": -0.72}]}, {"quantity": "the (0/-1) level, in eV above the middle of each method's own gap", "methods_and_checks": ["Plane-wave DFT, of single defects or pairs in free-standing monolayers, in cells of 72 to 252 sites at Γ, with no spin–orbit coupling. Each charge's lowest shape and spin was searched for, and charged cells are corrected to a lone defect. HSE06, r²SCAN+rVV10 and rev-vdW-DF2 are relaxed on their own lattices. The screened hybrid, whose exact exchange follows the sheet's screening, is a single point on HSE06's structure. X_Y is X on a site of Y, v a vacancy, ad an adatom and i an interstitial. The levels missed their lab check, by about 15% of the gap against 12 that were measured on substrates, and ordered those no better than chance. HSE06's type of doping was right in 24 of 26 cases. No formation energy was checked against a measurement."], "members": [{"member": "H_ad", "note": "HSE06's gap is 2.08 eV. At the charge 0 the same atoms were 0.6 eV lower as another defect, in HSE06, which isn't counted.", "HSE06": 0.68, "screened hybrid": 0.69, "r²SCAN+rVV10": 0.66, "rev-vdW-DF2": 0.49}, {"member": "Li_ad", "note": "HSE06's gap is 2.08 eV. The defect overlaps its images, so this value depends on the cell's size. In r²SCAN+rVV10 it moves by -0.17 eV from Γ to the zone's boundary. In r²SCAN+rVV10, rev-vdW-DF2, r²SCAN+rVV10 with spin–orbit coupling and r²SCAN+rVV10 in the large cell a carrier spreads over the cell, unlike in HSE06. At the charge -1 the carrier is lower when spread over the cell in r²SCAN+rVV10, where a higher state that holds it is counted.", "HSE06": 1.25, "screened hybrid": 1.22, "r²SCAN+rVV10": 1.21, "rev-vdW-DF2": 1.05}, {"member": "Be_ad", "note": "HSE06's gap is 2.08 eV. At the charge -1, r²SCAN+rVV10 has another shape or spin than HSE06, and rev-vdW-DF2 starts from that.", "HSE06": 1.12, "screened hybrid": 1.09, "rev-vdW-DF2": 0.94}, {"member": "B_ad", "note": "HSE06's gap is 2.08 eV. At the charge 0, r²SCAN+rVV10 has another shape or spin than HSE06, and rev-vdW-DF2 starts from that. At the charge -1, r²SCAN+rVV10 has another shape or spin than HSE06, and rev-vdW-DF2 starts from that. At the charge 0 the same atoms were 1.4 eV lower as another defect, in HSE06, which isn't counted. At the charge -1 the same atoms were 0.4 eV lower as another defect, in HSE06, which isn't counted.", "screened hybrid": 0.93, "r²SCAN+rVV10": 0.86, "rev-vdW-DF2": 0.69}, {"member": "C_ad", "note": "HSE06's gap is 2.08 eV. At the charge 0 the same atoms were 2.9 eV lower as another defect, in HSE06, which isn't counted. At the charge -1 the same atoms were 0.3 eV lower as another defect, in HSE06, which isn't counted."}, {"member": "O_ad", "note": "HSE06's gap is 2.08 eV. At the charge 0 the same atoms were 0.5 eV lower as another defect, in HSE06, which isn't counted. At the charge -1 the same atoms were 0.9 eV lower as another defect, in r²SCAN+rVV10's rough search, which isn't counted.", "HSE06": 1.27, "screened hybrid": 1.26}, {"member": "F_ad", "note": "HSE06's gap is 2.08 eV.", "screened hybrid": -0.3, "r²SCAN+rVV10": -0.29, "rev-vdW-DF2": -0.37}, {"member": "Na_ad", "note": "HSE06's gap is 2.08 eV. The defect overlaps its images, so this value depends on the cell's size. In r²SCAN+rVV10 it moves by -0.14 eV from Γ to the zone's boundary. In r²SCAN+rVV10, r²SCAN+rVV10 with spin–orbit coupling and r²SCAN+rVV10 in the large cell a carrier spreads over the cell, unlike in HSE06.", "HSE06": 1.29, "screened hybrid": 1.25, "r²SCAN+rVV10": 1.24, "rev-vdW-DF2": 1.12}, {"member": "Mg_ad", "note": "No such level was found in or near the gap."}, {"member": "Al_ad", "note": "HSE06's gap is 2.08 eV.", "HSE06": 1.17, "screened hybrid": 1.15, "r²SCAN+rVV10": 1.11, "rev-vdW-DF2": 1.0}, {"member": "Si_ad", "note": "HSE06's gap is 2.08 eV. At the charge -1 the carrier is lower when spread over the cell in HSE06 and r²SCAN+rVV10, where a higher state that holds it is counted.", "HSE06": 1.32, "screened hybrid": 1.28, "r²SCAN+rVV10": 1.2, "rev-vdW-DF2": 0.99}, {"member": "P_ad", "note": "HSE06's gap is 2.08 eV. At the charge 0 the same atoms were 2.1 eV lower as another defect, in HSE06, which isn't counted.", "HSE06": 0.73, "screened hybrid": 0.69, "r²SCAN+rVV10": 0.63}, {"member": "S_ad", "note": "HSE06's gap is 2.08 eV. At the charge -1 the carrier is lower when spread over the cell in r²SCAN+rVV10, where a higher state that holds it is counted. At the charge 0 the same atoms were 0.7 eV lower as another defect, in HSE06, which isn't counted.", "HSE06": 1.3, "screened hybrid": 1.24, "r²SCAN+rVV10": 1.18, "rev-vdW-DF2": 1.04}, {"member": "Cl_ad", "note": "HSE06's gap is 2.08 eV.", "HSE06": -0.24, "screened hybrid": -0.23, "r²SCAN+rVV10": -0.23, "rev-vdW-DF2": -0.29}, {"member": "K_ad", "note": "HSE06's gap is 2.08 eV. A carrier spreads over the cell at one of the two charges, so this value depends on the cell's size. In r²SCAN+rVV10 it moves by -0.22 eV from Γ to the zone's boundary. At the charge -1 the carrier is lower when spread over the cell in r²SCAN+rVV10, where a higher state that holds it is counted.", "HSE06": 1.34, "screened hybrid": 1.31, "r²SCAN+rVV10": 1.31, "rev-vdW-DF2": 1.14}, {"member": "Ca_ad", "note": "HSE06's gap is 2.08 eV. The defect overlaps its images, so this value depends on the cell's size. In r²SCAN+rVV10 it moves by +0.15 eV from Γ to the zone's boundary.", "HSE06": 1.29, "screened hybrid": 1.13, "r²SCAN+rVV10": 1.16}, {"member": "Sc_ad", "note": "HSE06's gap is 2.08 eV. At the charge -1 the carrier is lower when spread over the cell in HSE06 and r²SCAN+rVV10, where a higher state that holds it is counted. At the charge 0 the same atoms were 1.0 eV lower as another defect, in HSE06, which isn't counted. At the charge -1 the same atoms were 1.6 eV lower as another defect, in r²SCAN+rVV10's rough search, which isn't counted.", "HSE06": 1.43, "screened hybrid": 1.4, "r²SCAN+rVV10": 1.3, "rev-vdW-DF2": 1.06}, {"member": "Ti_ad", "note": "HSE06's gap is 2.08 eV. At the charge 0 the same atoms were 0.9 eV lower as another defect, in HSE06, which isn't counted.", "HSE06": 1.32, "screened hybrid": 1.31, "r²SCAN+rVV10": 1.14, "rev-vdW-DF2": 0.89}, {"member": "V_ad", "note": "HSE06's gap is 2.08 eV. At the charge -1 the carrier is lower when spread over the cell in HSE06, where a higher state that holds it is counted. At the charge 0 the same atoms were 0.1 eV lower as another defect, in HSE06, which isn't counted.", "HSE06": 1.41, "screened hybrid": 1.26, "r²SCAN+rVV10": 1.19, "rev-vdW-DF2": 1.06}, {"member": "Cr_ad", "note": "No such level was found in or near the gap."}, {"member": "Mn_ad", "note": "No such level was found in or near the gap."}, {"member": "Fe_ad", "note": "HSE06's gap is 2.08 eV. At the charge 0, r²SCAN+rVV10 has another shape or spin than HSE06, and rev-vdW-DF2 starts from that. At the charge -1, r²SCAN+rVV10 has another shape or spin than HSE06, and rev-vdW-DF2 starts from that.", "HSE06": 1.31, "screened hybrid": 1.26, "r²SCAN+rVV10": 1.13, "rev-vdW-DF2": 1.0}, {"member": "Co_ad", "note": "HSE06's gap is 2.08 eV. At the charge 0, r²SCAN+rVV10 has another shape or spin than HSE06, and rev-vdW-DF2 starts from that. At the charge -1, r²SCAN+rVV10 has another shape or spin than HSE06, and rev-vdW-DF2 starts from that. At the charge -1 the carrier is lower when spread over the cell in HSE06, where a higher state that holds it is counted.", "HSE06": 1.35, "screened hybrid": 1.28, "r²SCAN+rVV10": 0.81, "rev-vdW-DF2": 0.42}, {"member": "Ni_ad", "note": "Its atoms didn't stay as named."}, {"member": "Cu_ad", "note": "HSE06's gap is 2.08 eV.", "HSE06": 1.09, "screened hybrid": 1.13, "r²SCAN+rVV10": 1.08, "rev-vdW-DF2": 0.78}, {"member": "Zn_ad", "note": "No such level was found in or near the gap."}, {"member": "Ga_ad", "note": "HSE06's gap is 2.08 eV.", "HSE06": 1.24, "screened hybrid": 1.21, "r²SCAN+rVV10": 1.15, "rev-vdW-DF2": 1.02}, {"member": "Ge_ad", "note": "HSE06's gap is 2.08 eV.", "HSE06": 1.33, "screened hybrid": 1.3, "rev-vdW-DF2": 1.02}, {"member": "As_ad", "note": "HSE06's gap is 2.08 eV. At the charge 0, r²SCAN+rVV10 has another shape or spin than HSE06, and rev-vdW-DF2 starts from that. At the charge 0 the same atoms were 0.8 eV lower as another defect, in HSE06, which isn't counted.", "HSE06": 1.02, "screened hybrid": 0.89, "r²SCAN+rVV10": 0.73, "rev-vdW-DF2": 0.43}, {"member": "Se_ad", "note": "HSE06's gap is 2.08 eV.", "HSE06": 1.22, "screened hybrid": 1.16, "r²SCAN+rVV10": 1.11, "rev-vdW-DF2": 0.97}, {"member": "Br_ad", "note": "HSE06's gap is 2.08 eV.", "r²SCAN+rVV10": -0.13, "rev-vdW-DF2": -0.21}, {"member": "Rb_ad", "note": "HSE06's gap is 2.08 eV. A carrier spreads over the cell at one of the two charges, so this value depends on the cell's size. In r²SCAN+rVV10 it moves by -0.23 eV from Γ to the zone's boundary. At the charge -1 the carrier is lower when spread over the cell in r²SCAN+rVV10, where a higher state that holds it is counted.", "HSE06": 1.36, "screened hybrid": 1.33, "r²SCAN+rVV10": 1.33, "rev-vdW-DF2": 1.16}, {"member": "Nb_ad", "note": "HSE06's gap is 2.08 eV. At the charge 0 the same atoms were 2.0 eV lower as another defect, in HSE06, which isn't counted.", "HSE06": 0.96, "screened hybrid": 1.02, "r²SCAN+rVV10": 0.85, "rev-vdW-DF2": 0.34}, {"member": "Mo_ad", "note": "No such level was found in or near the gap."}, {"member": "Ru_ad", "note": "HSE06's gap is 2.08 eV. At the charge 0 the same atoms were 0.2 eV lower as another defect, in r²SCAN+rVV10, which isn't counted.", "HSE06": 0.87, "screened hybrid": 0.78, "r²SCAN+rVV10": 0.7, "rev-vdW-DF2": 0.46}, {"member": "Pd_ad", "note": "No such level was found in or near the gap."}, {"member": "Ag_ad", "note": "HSE06's gap is 2.08 eV.", "HSE06": 1.12, "screened hybrid": 1.1, "r²SCAN+rVV10": 1.01, "rev-vdW-DF2": 0.76}, {"member": "Cd_ad", "note": "No such level was found in or near the gap."}, {"member": "In_ad", "note": "HSE06's gap is 2.08 eV.", "HSE06": 1.26, "screened hybrid": 1.23, "r²SCAN+rVV10": 1.18, "rev-vdW-DF2": 1.04}, {"member": "Sn_ad", "note": "No such level was found in or near the gap."}, {"member": "Sb_ad", "note": "HSE06's gap is 2.08 eV. At the charge 0, r²SCAN+rVV10 has another shape or spin than HSE06, and rev-vdW-DF2 starts from that.", "HSE06": 1.25, "screened hybrid": 1.19, "rev-vdW-DF2": 0.65}, {"member": "Te_ad", "note": "HSE06's gap is 2.08 eV.", "HSE06": 1.11, "screened hybrid": 1.05, "r²SCAN+rVV10": 1.02, "rev-vdW-DF2": 0.89}, {"member": "I_ad", "note": "HSE06's gap is 2.08 eV.", "HSE06": 0.05, "screened hybrid": 0.06, "r²SCAN+rVV10": 0.05, "rev-vdW-DF2": -0.07}, {"member": "Cs_ad", "note": "No such level was found in or near the gap."}, {"member": "Ba_ad", "note": "HSE06's gap is 2.08 eV. In HSE06, the screened hybrid, r²SCAN+rVV10, rev-vdW-DF2 and r²SCAN+rVV10 with spin–orbit coupling electrons reach far into the cell's vacuum, so that state may not be bound.", "HSE06": 1.31, "screened hybrid": 1.33, "r²SCAN+rVV10": 1.25, "rev-vdW-DF2": 1.04}, {"member": "La_ad", "note": "HSE06's gap is 2.08 eV. In HSE06 electrons reach far into the cell's vacuum, so that state may not be bound. At the charge -1, r²SCAN+rVV10 has another shape or spin than HSE06, and rev-vdW-DF2 starts from that. At the charge -1 the carrier is lower when spread over the cell in r²SCAN+rVV10, where a higher state that holds it is counted. At the charge 0 the same atoms were 0.3 eV lower as another defect, in HSE06, which isn't counted.", "HSE06": 1.41, "screened hybrid": 1.38, "r²SCAN+rVV10": 1.33, "rev-vdW-DF2": 1.13}, {"member": "Lu_ad", "note": "HSE06's gap is 2.08 eV.", "HSE06": 1.18, "screened hybrid": 1.18, "r²SCAN+rVV10": 1.13, "rev-vdW-DF2": 0.99}, {"member": "Hf_ad", "note": "HSE06's gap is 2.08 eV. At the charge 0, r²SCAN+rVV10 has another shape or spin than HSE06, and rev-vdW-DF2 starts from that. At the charge 0 the same atoms were 2.5 eV lower as another defect, in HSE06, which isn't counted. At the charge -1 the same atoms were 3.4 eV lower as another defect, in HSE06, which isn't counted.", "HSE06": 1.26, "screened hybrid": 1.14, "r²SCAN+rVV10": 1.08, "rev-vdW-DF2": 0.94}, {"member": "Ta_ad", "note": "HSE06's gap is 2.08 eV. At the charge 0 the same atoms were 2.4 eV lower as another defect, in HSE06, which isn't counted. At the charge -1 the same atoms were 3.9 eV lower as another defect, in r²SCAN+rVV10's rough search, which isn't counted.", "HSE06": 0.66, "screened hybrid": 0.7, "r²SCAN+rVV10": 0.66, "rev-vdW-DF2": 0.6}, {"member": "W_ad", "note": "HSE06's gap is 2.08 eV. At the charge 0 the same atoms were 2.4 eV lower as another defect, in HSE06, which isn't counted. At the charge -1 the same atoms were 1.3 eV lower as another defect, in r²SCAN+rVV10's rough search, which isn't counted.", "HSE06": 0.54, "screened hybrid": 0.56, "r²SCAN+rVV10": 0.54, "rev-vdW-DF2": 0.53}, {"member": "Re_ad", "note": "HSE06's gap is 2.08 eV. At the charge 0 the same atoms were 1.5 eV lower as another defect, in HSE06, which isn't counted. At the charge -1 the same atoms were 0.9 eV lower as another defect, in r²SCAN+rVV10's rough search, which isn't counted.", "HSE06": 0.21, "screened hybrid": 0.25, "r²SCAN+rVV10": 0.22, "rev-vdW-DF2": 0.18}, {"member": "Os_ad", "note": "HSE06's gap is 2.08 eV. At the charge 0 the same atoms were 1.2 eV lower as another defect, in HSE06, which isn't counted. At the charge -1 the same atoms were 1.0 eV lower as another defect, in r²SCAN+rVV10's rough search, which isn't counted.", "HSE06": 0.73, "screened hybrid": 0.68, "r²SCAN+rVV10": 0.63}, {"member": "Ir_ad", "note": "HSE06's gap is 2.08 eV. At the charge 0 the same atoms were 0.6 eV lower as another defect, in HSE06, which isn't counted.", "HSE06": 0.32, "screened hybrid": 0.28, "r²SCAN+rVV10": 0.24, "rev-vdW-DF2": 0.11}, {"member": "Pt_ad", "note": "HSE06's gap is 2.08 eV.", "HSE06": 1.21, "screened hybrid": 1.08, "r²SCAN+rVV10": 1.01, "rev-vdW-DF2": 0.9}, {"member": "Au_ad", "note": "HSE06's gap is 2.08 eV.", "HSE06": 0.66, "screened hybrid": 0.61, "r²SCAN+rVV10": 0.53, "rev-vdW-DF2": 0.33}, {"member": "Tl_ad", "note": "HSE06's gap is 2.08 eV.", "HSE06": 1.23, "screened hybrid": 1.21, "r²SCAN+rVV10": 1.16, "rev-vdW-DF2": 1.05}, {"member": "Pb_ad", "note": "No such level was found in or near the gap."}, {"member": "Bi_ad", "note": "HSE06's gap is 2.08 eV. At the charge -1 the carrier is lower when spread over the cell in HSE06 and r²SCAN+rVV10, where a higher state that holds it is counted.", "HSE06": 1.35, "screened hybrid": 1.34, "r²SCAN+rVV10": 1.21, "rev-vdW-DF2": 0.92}]}]}